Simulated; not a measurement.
{"formula": "RbMgNpTe3", "space_group": "Cmcm", "property": "band gap", "method": {"name": "HSE06, without phonons or spin–orbit coupling", "program": "dft", "known_error": "We have no test on such magnets, and in our tests on four magnetic dioxides of actinides HSE06 missed the measured gap by 0.3 eV on average."}, "notes": ["The least direct gap is taken within one spin.", "Spin–orbit coupling, which is left out, splits the 5f bands of neptunium, and may change this gap markedly.", "Coordinates of k are in the reciprocal axes of the conventional cell.", "The remaining notes are on the crystal's structure and ground state.", "A partly filled 5f shell has several states in r²SCAN, and a calculation can end in one that is up to 0.1 eV per atom above the lowest, with another gap and another ranking of the magnetic orders.", "The ground state's moments on neptunium are the spins alone, without the orbital moments that spin–orbit coupling brings. The real moments on neptunium, and their order, may be quite different, or they may vanish.", "r²SCAN+rVV10 can choose the wrong magnetic order, or give one to a crystal that really has none."], "caution": "Some of these results are doubtful; see the notes after them.", "structure": {"cell": {"a": 4.599, "b": 15.884, "c": 12.049}, "sites": [["Rb", "4c", 0, 0.2528, 0.25], ["Mg", "4c", 0, 0.5372, 0.25], ["Np", "4a", 0, 0, 0], ["Te", "4c", 0, 0.9324, 0.25], ["Te", "8f", 0, 0.3692, 0.5576]], "relaxed_in": "r²SCAN+rVV10", "starting_structure": "a calculated one from the Open Quantum Materials Database"}, "values": {"band_gap_eV": 1.71, "gap_type": "indirect", "valence_top_at": "Γ", "conduction_bottom_at": "zone-boundary point k = (0, 1, 0)", "least_direct_gap_eV": 1.86, "least_direct_gap_at": "zone-boundary point k = (0, 1, 0)", "band_gap_with_spin_orbit_eV": null}, "ground_state": {"method": "r²SCAN+rVV10", "program": "dft", "energy_above_hull_meV_per_atom": 12, "band_gap_eV": 1.03, "band_gap_with_spin_orbit_eV": 0.82, "magnetic_order": "ferromagnetic", "kind_of_order_is_decided_in_this_method": false}, "notes_on_the_results": {"notes": ["Both edges belong to the majority spin.", "HSE06's state is the lower of two that were found with the d or f orbitals filled differently, by 14 meV per atom.", "HSE06 with spin–orbit coupling isn't set up here for magnets. The change that the coupling makes in r²SCAN+rVV10 would leave a gap of 1.50 eV, but what it does to this partly filled shell there needn't hold in HSE06.", "The remaining notes are on the crystal's structure and ground state.", "The magnetic order is undecided, since the lowest states are too close to rank with confidence.", "The gap depends on the order: in r²SCAN+rVV10 and on the same k-points, another state, with opposed spins and no net moment, has a gap that is 0.07 eV wider.", "A run with spin–orbit coupling can settle in several states, so it was started both afresh and from the saved density of a run without the coupling. The start from the density gives the values with the coupling, since it ended 175 meV per Np atom below the fresh start, which had a gap of 0.41 eV. These starts can't rule out a still lower state. Each run that read the density was on the DFT code, and its time includes a repeat of the run that saved it."]}, "run_times": {"this_property": ["HSE06 single point with band energies (12 atoms, 24 k-points, bands at 4 k-points, spin-polarised): 12 min on 16 vCPUs (Intel Xeon).", "HSE06 single point with band energies (12 atoms, 24 k-points, bands at 4 k-points, spin-polarised): 8.3 min on 32 vCPUs (Intel Xeon).", "PBEsol+U single point, 2 runs (12 atoms, 10 k-points, spin-polarised): 19 s to 3.1 min each on 4 vCPUs (Intel Xeon).", "PBEsol+U search for the lowest filling of the orbitals (12 atoms, 10 k-points, spin-polarised, light settings): 7.1 min on 4 vCPUs (Intel Xeon).", "Together these used 8.2 vCPU-hours."]}}